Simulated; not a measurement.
{"formula": "Sr2YAsO6", "space_group": "R-3", "property": "refractive index and optical absorption", "method": {"name": "r²SCAN by independent particles, moved to HSE06's gap, without excitons, local fields, phonons or spin–orbit coupling", "program": "dft", "known_error": "In our tests on 54 crystals with direct gaps over 1.2 eV, it missed the refractive index measured below the gap by 3% on average, while Abbe numbers were about a quarter too high, and absorption near the edge was often only half the measured."}, "notes": ["Coordinates of k are in the reciprocal axes of the conventional cell.", "The remaining notes are on the crystal's structure and ground state.", "The gap in r²SCAN is typically 20 to 30% too narrow, by our tests."], "values": {"refractive_index_at_long_wavelengths": 1.89, "electronic_permittivity": 3.56, "refractive_index_at_589_nm": 1.91, "refractive_index_at_589_nm_by_polarisation": {"across c": 1.92, "along c": 1.9}, "birefringence_at_long_wavelengths": 0.012, "birefringence_at_589_nm": 0.013, "abbe_number": 52, "onset_of_direct_absorption_at_1_per_μm_eV": 6.5, "onset_above_band_gap_eV": 0.75, "onset_of_direct_absorption_at_10_per_μm_eV": 6.83, "direct_absorption_at_589_nm_per_μm": 0, "efficiency_of_an_ideal_solar_cell_0.5_μm_thick_by_direct_absorption_percent": 0.0}, "structure": {"cell": {"a": 5.697, "c": 13.804}, "sites": [["Sr", "6c", 0, 0, 0.2516], ["Y", "3a", 0, 0, 0], ["As", "3b", 0, 0, 0.5], ["O", "18f", 0.0321, 0.4723, 0.2434]], "relaxed_in": "r²SCAN", "starting_structure": "a calculated one from the Alexandria database"}, "ground_state": {"method": "r²SCAN", "program": "dft", "energy_above_hull_meV_per_atom": 60, "magnetic_order": "none"}, "notes_on_the_results": {"notes": ["Every transition is moved up by 1.18 eV, which makes the least direct gap 5.75 eV, as in HSE06. That is also its band gap.", "The transition across r²SCAN's least direct gap, at the zone-boundary point k = (0, 0.5, 1), is forbidden or nearly so: its Kane energy 2|p|²/m is under 0.01 eV. The first transition at that point whose mean Kane energy is 1 eV or more lies 1.01 eV higher.", "Direct absorption that is under 1 per μm, but can still matter in a thick piece, begins at the least direct gap of 5.75 eV.", "Some polarisation reaches 1 per μm at 6.41 eV, and at 6.58 eV all of them do, a spread of 0.17 eV. By axis, it is first reached at 6.58 eV across c and 6.41 eV along c.", "Up to 13 eV, the mean ε₂, smoothed by 0.1 eV, has peaks of 5.1 at 9.6 eV and 5.0 at 10.8 eV.", "The onsets share the error of HSE06's gap. In our tests on crystals other than halides to which it gave 4 to 6 eV, HSE06 missed 14 measured band gaps by 0.4 eV on average, nearly always too narrow, and 28 edges of absorption by as much, either way."]}, "run_times": {"this_property": ["HSE06 single point with band energies (10 atoms, 50 k-points, bands at 2 k-points): 14 s on 16 vCPUs (AMD EPYC).", "r²SCAN single point with independent-particle optics (10 atoms, 5×5×5 k-mesh, 86 bands, k·p interpolation between the k-points): 36 s on 4 vCPUs (AMD EPYC).", "r²SCAN single point with independent-particle optics (10 atoms, 5×5×5 k-mesh, 1 k-point for the optics, 34 empty bands): 11 s on 4 vCPUs (Intel Xeon).", "Together these used 6.9 vCPU-minutes."]}}